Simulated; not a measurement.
{"material": "amorphous Ca₂La₂O₅ on GaN", "family": "amorphous insulators on GaN and silicon carbide", "design": {"channel": "GaN", "host": "La", "guest": "Ca", "share": 0.5, "nitrogen": 0}, "what": "one periodic stack of amorphous Ca₂La₂O₅ and GaN(0001), with two interfaces", "formula": "Ca24Ga120La24H18N120O69", "method": "Quenched from the melt with the learned potential PET-MAD, and partly relaxed in r²SCAN with the channel's inner planes held. The barriers use this stack's line-up, HSE06 edges for the channel, and dielectric-dependent PBE0 edges for the vibrating glass. The channel is two mirrored halves, whose backs are capped with hydrogen and face each other across a gap.", "check_against_measurements": {"summary": "Barriers for holes were compared with 18 photoemission values from three groups, mostly of simple oxides on GaN. A change of insulator within one group's values was 0.63 eV off, against 1.03 eV for predicting no change, but among the metal oxides alone it was hardly better than predicting no change. Barriers for electrons failed the same check (1.6 eV off, no better than no change), and oxynitrides, the interface's own dipole and the other properties are unchecked.", "properties": {"barrier for holes": {"bar": "missed, with an error in a change of 0.63 eV, where 0.5 was allowed and predicting no change gives 1.03", "least_change_taken_as_resolved": "0.65 eV"}}, "failed": {"barrier for electrons": "an error in a change of 1.63 eV, against a bar of 0.50 and 1.60 for predicting no change"}}, "known_limit": "Against 12 measured cases on GaN and SiC, ten of this method's conduction edges were within about 0.8 eV, as often high as low. MgO's was about 3 eV too low, and that of an oxide of Al and Ti 1.5 eV too high. So a change in the barrier for electrons between insulators was no better than predicting none.", "caveats": ["By our own rule, a cell is partly crystallised if its cations' strongest Bragg peak is over half a perfect crystal's. Glassy ones have 0.15 to 0.4 of it, and some lie between.", "The hybrid's gaps of these glasses can miss those of real films by about 2 eV either way. Silica's is 9.9 eV against a measured 8.9 (Afanas'ev and Stesmans, 2000), and MgO's barriers on GaN are 2.3 eV for holes and 0.1 for electrons, against a measured 1.2 and 2.8 (Supardan and colleagues, 2019)."], "against_photoemission": "This very pair wasn't compared. In the check's La₂O₃ on GaN, the barrier for holes is 0.97 eV below one group's measured value. This design may miss by another amount.", "quench_ps": 14.1, "partly_crystallised": false, "strongest_bragg_peak_of_the_cations": 0.282, "barriers_ev": {"electrons": 1.769, "holes": 0.133}, "r2scan_gap_at_one_k_point_ev": 1.601, "largest_force_left_ev_angstrom": 0.086, "structure_from_learned_potential": {"lattice_angstrom": [[9.567, 5.524, 0.0], [-9.567, 5.524, 0.0], [0.0, 0.0, 51.445]], "sites_fractional": [["Ga", 0.9947, 0.506, 0.5442], ["Ga", 0.1666, 0.8282, 0.5463], ["Ga", 0.0067, 0.9992, 0.5467], ["Ga", 0.1695, 0.3387, 0.547], ["Ga", 0.3342, 0.6653, 0.548], ["Ga", 0.3322, 0.1663, 0.5367], ["Ga", 0.5047, 0.499, 0.5476], ["Ga", 0.6695, 0.8488, 0.5474], ["Ga", 0.4965, 0.0032, 0.5469], ["Ga", 0.6747, 0.3336, 0.5459], ["Ga", 0.8339, 0.6718, 0.5451], ["Ga", 0.8371, 0.1672, 0.5373], ["N", 0.1692, 0.6645, 0.5328], ["N", 0.3307, 0.998, 0.5322], ["N", 0.1664, 0.1712, 0.5329], ["N", 0.3378, 0.5, 0.5342], ["N", 0.4973, 0.8368, 0.5342], ["N", 0.5043, 0.3321, 0.5332], ["N", 0.664, 0.6738, 0.5345], ["N", 0.8425, 0.0023, 0.5324], ["N", 0.6673, 0.1638, 0.5324], ["N", 0.8278, 0.5025, 0.5316], ["N", 0.0044, 0.8352, 0.5327], ["N", 0.0027, 0.3384, 0.5331], ["Ga", 0.1681, 0.6669, 0.4952], ["Ga", 0.3327, 0.9967, 0.494], ["Ga", 0.1638, 0.1671, 0.4942], ["Ga", 0.3347, 0.501, 0.4959], ["Ga", 0.4992, 0.8329, 0.4959], ["Ga", 0.5031, 0.3363, 0.4943], ["Ga", 0.6661, 0.6678, 0.4959], ["Ga", 0.8339, 0.9971, 0.4941], ["Ga", 0.6643, 0.166, 0.494], ["Ga", 0.8327, 0.5009, 0.4944], ["Ga", 0.0009, 0.8331, 0.4951], ["Ga", 0.0028, 0.3365, 0.4941], ["N", 0.0, 0.5, 0.4825], ["N", 0.1667, 0.8333, 0.4825], ["N", 0.0, 0.0, 0.4825], ["N", 0.1667, 0.3333, 0.4825], ["N", 0.3333, 0.6667, 0.4825], ["N", 0.3333, 0.1667, 0.4825], ["N", 0.5, 0.5, 0.4825], ["N", 0.6667, 0.8333, 0.4825], ["N", 0.5, 0.0, 0.4825], ["N", 0.6667, 0.3333, 0.4825], ["N", 0.8333, 0.6667, 0.4825], ["N", 0.8333, 0.1667, 0.4825], ["Ga", 0.0, 0.5, 0.4444], ["Ga", 0.1667, 0.8333, 0.4444], ["Ga", 0.0, 0.0, 0.4444], ["Ga", 0.1667, 0.3333, 0.4444], ["Ga", 0.3333, 0.6667, 0.4444], ["Ga", 0.3333, 0.1667, 0.4444], ["Ga", 0.5, 0.5, 0.4444], ["Ga", 0.6667, 0.8333, 0.4444], ["Ga", 0.5, 0.0, 0.4444], ["Ga", 0.6667, 0.3333, 0.4444], ["Ga", 0.8333, 0.6667, 0.4444], ["Ga", 0.8333, 0.1667, 0.4444], ["N", 0.1667, 0.6667, 0.432], ["N", 0.3333, 1.0, 0.432], ["N", 0.1667, 0.1667, 0.432], ["N", 0.3333, 0.5, 0.432], ["N", 0.5, 0.8333, 0.432], ["N", 0.5, 0.3333, 0.432], ["N", 0.6667, 0.6667, 0.432], ["N", 0.8333, 1.0, 0.432], ["N", 0.6667, 0.1667, 0.432], ["N", 0.8333, 0.5, 0.432], ["N", 0.0, 0.8333, 0.432], ["N", 1.0, 0.3333, 0.432], ["Ga", 0.1667, 0.6667, 0.3939], ["Ga", 0.3333, 1.0, 0.3939], ["Ga", 0.1667, 0.1667, 0.3939], ["Ga", 0.3333, 0.5, 0.3939], ["Ga", 0.5, 0.8333, 0.3939], ["Ga", 0.5, 0.3333, 0.3939], ["Ga", 0.6667, 0.6667, 0.3939], ["Ga", 0.8333, 1.0, 0.3939], ["Ga", 0.6667, 0.1667, 0.3939], ["Ga", 0.8333, 0.5, 0.3939], ["Ga", 0.0, 0.8333, 0.3939], ["Ga", 1.0, 0.3333, 0.3939], ["N", 0.0, 0.5, 0.3815], ["N", 0.1667, 0.8333, 0.3815], ["N", 0.0, 0.0, 0.3815], ["N", 0.1667, 0.3333, 0.3815], ["N", 0.3333, 0.6667, 0.3815], ["N", 0.3333, 0.1667, 0.3815], ["N", 0.5, 0.5, 0.3815], ["N", 0.6667, 0.8333, 0.3815], ["N", 0.5, 0.0, 0.3815], ["N", 0.6667, 0.3333, 0.3815], ["N", 0.8333, 0.6667, 0.3815], ["N", 0.8333, 0.1667, 0.3815], ["Ga", 0.0, 0.5, 0.3435], ["Ga", 0.1667, 0.8333, 0.3435], ["Ga", 0.0, 0.0, 0.3435], ["Ga", 0.1667, 0.3333, 0.3435], ["Ga", 0.3333, 0.6667, 0.3435], ["Ga", 0.3333, 0.1667, 0.3435], ["Ga", 0.5, 0.5, 0.3435], ["Ga", 0.6667, 0.8333, 0.3435], ["Ga", 0.5, 0.0, 0.3435], ["Ga", 0.6667, 0.3333, 0.3435], ["Ga", 0.8333, 0.6667, 0.3435], ["Ga", 0.8333, 0.1667, 0.3435], ["N", 0.1667, 0.6667, 0.331], ["N", 0.3333, 1.0, 0.331], ["N", 0.1667, 0.1667, 0.331], ["N", 0.3333, 0.5, 0.331], ["N", 0.5, 0.8333, 0.331], ["N", 0.5, 0.3333, 0.331], ["N", 0.6667, 0.6667, 0.331], ["N", 0.8333, 1.0, 0.331], ["N", 0.6667, 0.1667, 0.331], ["N", 0.8333, 0.5, 0.331], ["N", 0.0, 0.8333, 0.331], ["N", 1.0, 0.3333, 0.331], ["H", 0.3333, 1.0, 0.3112], ["H", 0.1667, 0.1667, 0.3112], ["H", 0.3333, 0.5, 0.3112], ["H", 0.5, 0.8333, 0.3112], ["H", 0.6667, 0.6667, 0.3112], ["H", 0.6667, 0.1667, 0.3112], ["H", 0.8333, 0.5, 0.3112], ["H", 0.0, 0.8333, 0.3112], ["H", 1.0, 0.3333, 0.3112], ["Ga", 0.9983, 0.4944, 0.9968], ["Ga", 0.1667, 0.8294, 0.9969], ["Ga", 0.9963, 0.0012, 1.0], ["Ga", 0.1693, 0.3295, 0.9967], ["Ga", 0.3311, 0.6622, 0.9986], ["Ga", 0.3319, 0.1637, 0.9982], ["Ga", 0.5028, 0.5025, 0.9975], ["Ga", 0.6604, 0.8304, 0.0096], ["Ga", 0.4989, 0.9992, 0.9977], ["Ga", 0.6688, 0.3377, 0.0079], ["Ga", 0.8371, 0.6642, 0.0012], ["Ga", 0.8345, 0.1668, 0.0085], ["N", 0.1629, 0.6608, 0.0112], ["N", 0.3335, 0.9973, 0.0113], ["N", 0.1663, 0.1648, 0.0119], ["N", 0.3336, 0.4963, 0.0114], ["N", 0.4954, 0.8341, 0.013], ["N", 0.4994, 0.3344, 0.0121], ["N", 0.6686, 0.6668, 0.0133], ["N", 0.8288, 0.9977, 0.0151], ["N", 0.6655, 0.1663, 0.0128], ["N", 0.838, 0.4995, 0.014], ["N", 0.0026, 0.8357, 0.0117], ["N", 0.0036, 0.3315, 0.0122], ["Ga", 0.1662, 0.6666, 0.0493], ["Ga", 0.3319, 0.9992, 0.0494], ["Ga", 0.1672, 0.1675, 0.0498], ["Ga", 0.3331, 0.4994, 0.0494], ["Ga", 0.4957, 0.833, 0.0514], ["Ga", 0.4967, 0.3332, 0.0508], ["Ga", 0.6665, 0.6633, 0.0516], ["Ga", 0.8353, 0.9997, 0.0532], ["Ga", 0.6641, 0.1646, 0.0522], ["Ga", 0.8368, 0.502, 0.0517], ["Ga", 0.0022, 0.8345, 0.0499], ["Ga", 0.0047, 0.3372, 0.0508], ["N", 0.0, 0.5, 0.0629], ["N", 0.1667, 0.8333, 0.0629], ["N", 0.0, 0.0, 0.0629], ["N", 0.1667, 0.3333, 0.0629], ["N", 0.3333, 0.6667, 0.0629], ["N", 0.3333, 0.1667, 0.0629], ["N", 0.5, 0.5, 0.0629], ["N", 0.6667, 0.8333, 0.0629], ["N", 0.5, 0.0, 0.0629], ["N", 0.6667, 0.3333, 0.0629], ["N", 0.8333, 0.6667, 0.0629], ["N", 0.8333, 0.1667, 0.0629], ["Ga", 0.0, 0.5, 0.101], ["Ga", 0.1667, 0.8333, 0.101], ["Ga", 0.0, 0.0, 0.101], ["Ga", 0.1667, 0.3333, 0.101], ["Ga", 0.3333, 0.6667, 0.101], ["Ga", 0.3333, 0.1667, 0.101], ["Ga", 0.5, 0.5, 0.101], ["Ga", 0.6667, 0.8333, 0.101], ["Ga", 0.5, 0.0, 0.101], ["Ga", 0.6667, 0.3333, 0.101], ["Ga", 0.8333, 0.6667, 0.101], ["Ga", 0.8333, 0.1667, 0.101], ["N", 0.1667, 0.6667, 0.1134], ["N", 0.3333, 1.0, 0.1134], ["N", 0.1667, 0.1667, 0.1134], ["N", 0.3333, 0.5, 0.1134], ["N", 0.5, 0.8333, 0.1134], ["N", 0.5, 0.3333, 0.1134], ["N", 0.6667, 0.6667, 0.1134], ["N", 0.8333, 1.0, 0.1134], ["N", 0.6667, 0.1667, 0.1134], ["N", 0.8333, 0.5, 0.1134], ["N", 0.0, 0.8333, 0.1134], ["N", 1.0, 0.3333, 0.1134], ["Ga", 0.1667, 0.6667, 0.1515], ["Ga", 0.3333, 1.0, 0.1515], ["Ga", 0.1667, 0.1667, 0.1515], ["Ga", 0.3333, 0.5, 0.1515], ["Ga", 0.5, 0.8333, 0.1515], ["Ga", 0.5, 0.3333, 0.1515], ["Ga", 0.6667, 0.6667, 0.1515], ["Ga", 0.8333, 1.0, 0.1515], ["Ga", 0.6667, 0.1667, 0.1515], ["Ga", 0.8333, 0.5, 0.1515], ["Ga", 0.0, 0.8333, 0.1515], ["Ga", 1.0, 0.3333, 0.1515], ["N", 0.0, 0.5, 0.1639], ["N", 0.1667, 0.8333, 0.1639], ["N", 0.0, 0.0, 0.1639], ["N", 0.1667, 0.3333, 0.1639], ["N", 0.3333, 0.6667, 0.1639], ["N", 0.3333, 0.1667, 0.1639], ["N", 0.5, 0.5, 0.1639], ["N", 0.6667, 0.8333, 0.1639], ["N", 0.5, 0.0, 0.1639], ["N", 0.6667, 0.3333, 0.1639], ["N", 0.8333, 0.6667, 0.1639], ["N", 0.8333, 0.1667, 0.1639], ["Ga", 0.0, 0.5, 0.2019], ["Ga", 0.1667, 0.8333, 0.2019], ["Ga", 0.0, 0.0, 0.2019], ["Ga", 0.1667, 0.3333, 0.2019], ["Ga", 0.3333, 0.6667, 0.2019], ["Ga", 0.3333, 0.1667, 0.2019], ["Ga", 0.5, 0.5, 0.2019], ["Ga", 0.6667, 0.8333, 0.2019], ["Ga", 0.5, 0.0, 0.2019], ["Ga", 0.6667, 0.3333, 0.2019], ["Ga", 0.8333, 0.6667, 0.2019], ["Ga", 0.8333, 0.1667, 0.2019], ["N", 0.1667, 0.6667, 0.2144], ["N", 0.3333, 1.0, 0.2144], ["N", 0.1667, 0.1667, 0.2144], ["N", 0.3333, 0.5, 0.2144], ["N", 0.5, 0.8333, 0.2144], ["N", 0.5, 0.3333, 0.2144], ["N", 0.6667, 0.6667, 0.2144], ["N", 0.8333, 1.0, 0.2144], ["N", 0.6667, 0.1667, 0.2144], ["N", 0.8333, 0.5, 0.2144], ["N", 0.0, 0.8333, 0.2144], ["N", 1.0, 0.3333, 0.2144], ["H", 0.3333, 1.0, 0.2342], ["H", 0.1667, 0.1667, 0.2342], ["H", 0.3333, 0.5, 0.2342], ["H", 0.5, 0.8333, 0.2342], ["H", 0.6667, 0.6667, 0.2342], ["H", 0.6667, 0.1667, 0.2342], ["H", 0.8333, 0.5, 0.2342], ["H", 0.0, 0.8333, 0.2342], ["H", 1.0, 0.3333, 0.2342], ["O", 0.1376, 0.0474, 0.872], ["La", 0.0877, 0.4981, 0.6081], ["La", 0.5636, 0.3776, 0.8356], ["La", 0.3569, 0.6289, 0.8643], ["Ca", 0.4702, 0.0731, 0.6593], ["O", 0.4842, 0.0368, 0.5815], ["O", 0.8944, 0.8669, 0.7958], ["O", 0.9606, 0.847, 0.9261], ["La", 0.6509, 0.0336, 0.7602], ["O", 0.5166, 0.5412, 0.8541], ["O", 0.0408, 0.0121, 0.5818], ["Ca", 0.1821, 0.428, 0.6718], ["La", 0.1327, 0.0127, 0.8268], ["O", 0.5052, 0.873, 0.8664], ["La", 0.497, 0.746, 0.7156], ["Ca", 0.6615, 0.5877, 0.889], ["Ca", 0.3642, 0.8487, 0.6054], ["O", 0.5285, 0.1409, 0.7443], ["O", 0.5326, 0.6031, 0.6358], ["La", 0.4879, 0.4171, 0.6635], ["O", 0.1378, 0.7875, 0.7448], ["O", 0.3445, 0.1744, 0.9633], ["O", 0.945, 0.0153, 0.9669], ["O", 0.5323, 0.5319, 0.9632], ["O", 0.2482, 0.9114, 0.7993], ["Ca", 0.6942, 0.1067, 0.6009], ["O", 0.1808, 0.8185, 0.5814], ["O", 0.1685, 0.8128, 0.9616], ["O", 0.087, 0.4511, 0.8628], ["O", 0.7396, 0.2231, 0.69], ["O", 0.0029, 0.771, 0.8397], ["La", 0.4395, 0.9577, 0.829], ["O", 0.844, 0.2678, 0.7566], ["Ca", 0.1459, 0.0886, 0.676], ["O", 0.7975, 0.3737, 0.831], ["O", 0.5903, 0.3053, 0.6364], ["O", 0.2581, 0.928, 0.6372], ["O", 0.3012, 0.7106, 0.826], ["La", 0.7612, 0.7874, 0.9483], ["La", 0.8014, 0.4309, 0.7814], ["Ca", 0.9709, 0.6394, 0.9393], ["O", 0.282, 0.2985, 0.9069], ["La", 0.8032, 0.0785, 0.6661], ["Ca", 0.2539, 0.7263, 0.7807], ["Ca", 0.6072, 0.2953, 0.7126], ["O", 0.3321, 0.6514, 0.5838], ["O", 0.8298, 0.1507, 0.8628], ["O", 0.2607, 0.623, 0.6407], ["La", 0.8742, 0.2028, 0.8216], ["O", 0.7172, 0.5097, 0.687], ["O", 0.9561, 0.4516, 0.9631], ["La", 0.3555, 0.5032, 0.9352], ["La", 0.8257, 0.3695, 0.8815], ["O", 0.5157, 0.4697, 0.5829], ["O", 0.7879, 0.8133, 0.8701], ["Ca", 0.7808, 0.5033, 0.6046], ["O", 0.3949, 0.184, 0.6891], ["O", 0.9586, 0.123, 0.9127], ["O", 0.0634, 0.1825, 0.8299], ["La", 0.1328, 0.0859, 0.9356], ["Ca", 0.6736, 0.7202, 0.6012], ["La", 0.3491, 0.834, 0.9347], ["Ca", 0.9863, 0.8185, 0.8828], ["La", 0.3259, 0.9624, 0.7267], ["O", 0.8231, 0.6425, 0.9667], ["O", 0.3846, 0.0507, 0.9154], ["O", 0.4182, 0.8386, 0.7484], ["O", 0.6936, 0.9134, 0.5812], ["O", 0.0444, 0.8397, 0.6889], ["O", 0.6011, 0.3509, 0.8804], ["La", 0.0332, 0.8343, 0.6096], ["Ca", 0.361, 0.4898, 0.6072], ["O", 0.5316, 0.0211, 0.9628], ["O", 0.8157, 0.7031, 0.6302], ["O", 0.8381, 0.6929, 0.5801], ["O", 0.9629, 0.992, 0.647], ["O", 0.0321, 0.5142, 0.6926], ["La", 0.1644, 0.7352, 0.6664], ["Ca", 0.3653, 0.1729, 0.8828], ["O", 0.158, 0.3209, 0.9613], ["O", 0.0243, 0.5769, 0.7913], ["O", 0.6805, 0.3093, 0.5807], ["O", 0.9061, 0.2507, 0.6279], ["Ca", 0.0562, 0.5995, 0.8344], ["O", 0.9795, 0.5851, 0.6346], ["La", 0.0874, 0.2381, 0.8757], ["O", 0.3891, 0.1418, 0.8389], ["Ca", 0.9636, 0.6508, 0.719], ["O", 0.0268, 0.2106, 0.6889], ["O", 0.2515, 0.3047, 0.6406], ["O", 0.5846, 0.9769, 0.6368], ["Ca", 0.8226, 0.4124, 0.6625], ["O", 0.8239, 0.5961, 0.7522], ["Ca", 0.9327, 0.2523, 0.9442], ["La", 0.0506, 0.1614, 0.6143], ["La", 0.8165, 0.7537, 0.6707], ["O", 0.6777, 0.5397, 0.802], ["O", 0.603, 0.7149, 0.9155], ["Ca", 0.0271, 0.7818, 0.7813], ["O", 0.3608, 0.68, 0.9641], ["O", 0.7498, 0.2367, 0.9198], ["O", 0.1573, 0.3391, 0.5827], ["O", 0.6465, 0.0453, 0.8045], ["Ca", 0.7862, 0.7343, 0.8299], ["Ca", 0.7252, 0.71, 0.7701], ["Ca", 0.939, 0.3099, 0.7165], ["O", 0.8779, 0.5849, 0.8973], ["Ca", 0.4787, 0.2351, 0.5979], ["O", 0.6775, 0.851, 0.6822], ["Ca", 0.4849, 0.7518, 0.6552], ["La", 0.7165, 0.9493, 0.8879], ["O", 0.3976, 0.5441, 0.6886], ["La", 0.5517, 0.2153, 0.9387], ["O", 0.6687, 0.8344, 0.7443], ["O", 0.2954, 0.642, 0.9084], ["O", 0.9609, 0.5111, 0.5785], ["O", 0.3867, 0.8623, 0.6894]]}, "structure_after_r2scan": {"lattice_angstrom": [[9.567, 5.524, 0.0], [-9.567, 5.524, 0.0], [0.0, 0.0, 51.445]], "sites_fractional": [["Ga", 0.9949, 0.5048, 0.5444], ["Ga", 0.166, 0.8269, 0.5465], ["Ga", 0.0068, 0.9981, 0.5469], ["Ga", 0.1697, 0.3375, 0.547], ["Ga", 0.3337, 0.6639, 0.5481], ["Ga", 0.3318, 0.1651, 0.5374], ["Ga", 0.504, 0.4983, 0.5477], ["Ga", 0.6685, 0.8462, 0.5474], ["Ga", 0.4959, 0.0019, 0.5471], ["Ga", 0.6737, 0.3325, 0.5461], ["Ga", 0.8339, 0.6708, 0.5453], ["Ga", 0.8368, 0.1663, 0.5379], ["N", 0.1688, 0.6635, 0.5327], ["N", 0.3302, 0.997, 0.5322], ["N", 0.1664, 0.1701, 0.5327], ["N", 0.3375, 0.4992, 0.5339], ["N", 0.4971, 0.8358, 0.5341], ["N", 0.5036, 0.3314, 0.533], ["N", 0.664, 0.6726, 0.5342], ["N", 0.842, 0.0013, 0.5325], ["N", 0.6671, 0.163, 0.5323], ["N", 0.8278, 0.5015, 0.5316], ["N", 0.0042, 0.8343, 0.5326], ["N", 0.0026, 0.3371, 0.533], ["Ga", 0.1681, 0.6667, 0.4954], ["Ga", 0.3325, 0.9967, 0.4943], ["Ga", 0.164, 0.1671, 0.4945], ["Ga", 0.3347, 0.501, 0.4961], ["Ga", 0.499, 0.8328, 0.4962], ["Ga", 0.5029, 0.3361, 0.4946], ["Ga", 0.666, 0.6676, 0.4961], ["Ga", 0.834, 0.9972, 0.4945], ["Ga", 0.6644, 0.1659, 0.4944], ["Ga", 0.8326, 0.5009, 0.4947], ["Ga", 0.0008, 0.833, 0.4953], ["Ga", 0.0027, 0.3363, 0.4945], ["N", 0.0, 0.5, 0.4825], ["N", 0.1667, 0.8333, 0.4825], ["N", 0.0, 0.0, 0.4825], ["N", 0.1667, 0.3333, 0.4825], ["N", 0.3333, 0.6667, 0.4825], ["N", 0.3333, 0.1667, 0.4825], ["N", 0.5, 0.5, 0.4825], ["N", 0.6667, 0.8333, 0.4825], ["N", 0.5, 0.0, 0.4825], ["N", 0.6667, 0.3333, 0.4825], ["N", 0.8333, 0.6667, 0.4825], ["N", 0.8333, 0.1667, 0.4825], ["Ga", 0.0, 0.5, 0.4444], ["Ga", 0.1667, 0.8333, 0.4444], ["Ga", 0.0, 0.0, 0.4444], ["Ga", 0.1667, 0.3333, 0.4444], ["Ga", 0.3333, 0.6667, 0.4444], ["Ga", 0.3333, 0.1667, 0.4444], ["Ga", 0.5, 0.5, 0.4444], ["Ga", 0.6667, 0.8333, 0.4444], ["Ga", 0.5, 0.0, 0.4444], ["Ga", 0.6667, 0.3333, 0.4444], ["Ga", 0.8333, 0.6667, 0.4444], ["Ga", 0.8333, 0.1667, 0.4444], ["N", 0.1667, 0.6667, 0.432], ["N", 0.3333, 1.0, 0.432], ["N", 0.1667, 0.1667, 0.432], ["N", 0.3333, 0.5, 0.432], ["N", 0.5, 0.8333, 0.432], ["N", 0.5, 0.3333, 0.432], ["N", 0.6667, 0.6667, 0.432], ["N", 0.8333, 1.0, 0.432], ["N", 0.6667, 0.1667, 0.432], ["N", 0.8333, 0.5, 0.432], ["N", 0.0, 0.8333, 0.432], ["N", 1.0, 0.3333, 0.432], ["Ga", 0.1667, 0.6667, 0.3939], ["Ga", 0.3333, 1.0, 0.3939], ["Ga", 0.1667, 0.1667, 0.3939], ["Ga", 0.3333, 0.5, 0.3939], ["Ga", 0.5, 0.8333, 0.3939], ["Ga", 0.5, 0.3333, 0.3939], ["Ga", 0.6667, 0.6667, 0.3939], ["Ga", 0.8333, 1.0, 0.3939], ["Ga", 0.6667, 0.1667, 0.3939], ["Ga", 0.8333, 0.5, 0.3939], ["Ga", 0.0, 0.8333, 0.3939], ["Ga", 1.0, 0.3333, 0.3939], ["N", 0.0, 0.5, 0.3815], ["N", 0.1667, 0.8333, 0.3815], ["N", 0.0, 0.0, 0.3815], ["N", 0.1667, 0.3333, 0.3815], ["N", 0.3333, 0.6667, 0.3815], ["N", 0.3333, 0.1667, 0.3815], ["N", 0.5, 0.5, 0.3815], ["N", 0.6667, 0.8333, 0.3815], ["N", 0.5, 0.0, 0.3815], ["N", 0.6667, 0.3333, 0.3815], ["N", 0.8333, 0.6667, 0.3815], ["N", 0.8333, 0.1667, 0.3815], ["Ga", 0.0, 0.5, 0.3435], ["Ga", 0.1667, 0.8333, 0.3435], ["Ga", 0.0, 0.0, 0.3435], ["Ga", 0.1667, 0.3333, 0.3435], ["Ga", 0.3333, 0.6667, 0.3435], ["Ga", 0.3333, 0.1667, 0.3435], ["Ga", 0.5, 0.5, 0.3435], ["Ga", 0.6667, 0.8333, 0.3435], ["Ga", 0.5, 0.0, 0.3435], ["Ga", 0.6667, 0.3333, 0.3435], ["Ga", 0.8333, 0.6667, 0.3435], ["Ga", 0.8333, 0.1667, 0.3435], ["N", 0.1667, 0.6667, 0.331], ["N", 0.3333, 1.0, 0.331], ["N", 0.1667, 0.1667, 0.331], ["N", 0.3333, 0.5, 0.331], ["N", 0.5, 0.8333, 0.331], ["N", 0.5, 0.3333, 0.331], ["N", 0.6667, 0.6667, 0.331], ["N", 0.8333, 1.0, 0.331], ["N", 0.6667, 0.1667, 0.331], ["N", 0.8333, 0.5, 0.331], ["N", 0.0, 0.8333, 0.331], ["N", 1.0, 0.3333, 0.331], ["H", 0.3333, 1.0, 0.3112], ["H", 0.1667, 0.1667, 0.3112], ["H", 0.3333, 0.5, 0.3112], ["H", 0.5, 0.8333, 0.3112], ["H", 0.6667, 0.6667, 0.3112], ["H", 0.6667, 0.1667, 0.3112], ["H", 0.8333, 0.5, 0.3112], ["H", 0.0, 0.8333, 0.3112], ["H", 1.0, 0.3333, 0.3112], ["Ga", 0.997, 0.4967, 0.9971], ["Ga", 0.1664, 0.8298, 0.9974], ["Ga", 0.998, 0.0033, 0.9999], ["Ga", 0.1682, 0.3319, 0.9961], ["Ga", 0.3322, 0.6657, 0.9984], ["Ga", 0.3301, 0.1624, 0.9996], ["Ga", 0.4991, 0.4952, 0.9959], ["Ga", 0.6591, 0.8291, 0.0077], ["Ga", 0.4991, 0.003, 0.9974], ["Ga", 0.6708, 0.3391, 0.0071], ["Ga", 0.8341, 0.6698, 0.9993], ["Ga", 0.8351, 0.1659, 0.0075], ["N", 0.1632, 0.6611, 0.0116], ["N", 0.3328, 0.9964, 0.012], ["N", 0.1658, 0.1682, 0.0123], ["N", 0.3344, 0.4983, 0.0109], ["N", 0.4969, 0.8374, 0.0128], ["N", 0.4999, 0.332, 0.0126], ["N", 0.6627, 0.6633, 0.0124], ["N", 0.8277, 0.9961, 0.0148], ["N", 0.6674, 0.168, 0.013], ["N", 0.8365, 0.5055, 0.0132], ["N", 0.0019, 0.837, 0.0117], ["N", 0.0025, 0.3329, 0.0122], ["Ga", 0.1664, 0.6665, 0.0492], ["Ga", 0.3321, 0.9988, 0.0495], ["Ga", 0.1669, 0.168, 0.0497], ["Ga", 0.3333, 0.4995, 0.0488], ["Ga", 0.4964, 0.8335, 0.0508], ["Ga", 0.4973, 0.3333, 0.0506], ["Ga", 0.6658, 0.6631, 0.0506], ["Ga", 0.8345, 0.9991, 0.0525], ["Ga", 0.6645, 0.165, 0.0517], ["Ga", 0.8366, 0.503, 0.0509], ["Ga", 0.0017, 0.8343, 0.0495], ["Ga", 0.0044, 0.337, 0.0504], ["N", 0.0, 0.5, 0.0629], ["N", 0.1667, 0.8333, 0.0629], ["N", 0.0, 0.0, 0.0629], ["N", 0.1667, 0.3333, 0.0629], ["N", 0.3333, 0.6667, 0.0629], ["N", 0.3333, 0.1667, 0.0629], ["N", 0.5, 0.5, 0.0629], ["N", 0.6667, 0.8333, 0.0629], ["N", 0.5, 0.0, 0.0629], ["N", 0.6667, 0.3333, 0.0629], ["N", 0.8333, 0.6667, 0.0629], ["N", 0.8333, 0.1667, 0.0629], ["Ga", 0.0, 0.5, 0.101], ["Ga", 0.1667, 0.8333, 0.101], ["Ga", 0.0, 0.0, 0.101], ["Ga", 0.1667, 0.3333, 0.101], ["Ga", 0.3333, 0.6667, 0.101], ["Ga", 0.3333, 0.1667, 0.101], ["Ga", 0.5, 0.5, 0.101], ["Ga", 0.6667, 0.8333, 0.101], ["Ga", 0.5, 0.0, 0.101], ["Ga", 0.6667, 0.3333, 0.101], ["Ga", 0.8333, 0.6667, 0.101], ["Ga", 0.8333, 0.1667, 0.101], ["N", 0.1667, 0.6667, 0.1134], ["N", 0.3333, 1.0, 0.1134], ["N", 0.1667, 0.1667, 0.1134], ["N", 0.3333, 0.5, 0.1134], ["N", 0.5, 0.8333, 0.1134], ["N", 0.5, 0.3333, 0.1134], ["N", 0.6667, 0.6667, 0.1134], ["N", 0.8333, 1.0, 0.1134], ["N", 0.6667, 0.1667, 0.1134], ["N", 0.8333, 0.5, 0.1134], ["N", 0.0, 0.8333, 0.1134], ["N", 1.0, 0.3333, 0.1134], ["Ga", 0.1667, 0.6667, 0.1515], ["Ga", 0.3333, 1.0, 0.1515], ["Ga", 0.1667, 0.1667, 0.1515], ["Ga", 0.3333, 0.5, 0.1515], ["Ga", 0.5, 0.8333, 0.1515], ["Ga", 0.5, 0.3333, 0.1515], ["Ga", 0.6667, 0.6667, 0.1515], ["Ga", 0.8333, 1.0, 0.1515], ["Ga", 0.6667, 0.1667, 0.1515], ["Ga", 0.8333, 0.5, 0.1515], ["Ga", 0.0, 0.8333, 0.1515], ["Ga", 1.0, 0.3333, 0.1515], ["N", 0.0, 0.5, 0.1639], ["N", 0.1667, 0.8333, 0.1639], ["N", 0.0, 0.0, 0.1639], ["N", 0.1667, 0.3333, 0.1639], ["N", 0.3333, 0.6667, 0.1639], ["N", 0.3333, 0.1667, 0.1639], ["N", 0.5, 0.5, 0.1639], ["N", 0.6667, 0.8333, 0.1639], ["N", 0.5, 0.0, 0.1639], ["N", 0.6667, 0.3333, 0.1639], ["N", 0.8333, 0.6667, 0.1639], ["N", 0.8333, 0.1667, 0.1639], ["Ga", 0.0, 0.5, 0.2019], ["Ga", 0.1667, 0.8333, 0.2019], ["Ga", 0.0, 0.0, 0.2019], ["Ga", 0.1667, 0.3333, 0.2019], ["Ga", 0.3333, 0.6667, 0.2019], ["Ga", 0.3333, 0.1667, 0.2019], ["Ga", 0.5, 0.5, 0.2019], ["Ga", 0.6667, 0.8333, 0.2019], ["Ga", 0.5, 0.0, 0.2019], ["Ga", 0.6667, 0.3333, 0.2019], ["Ga", 0.8333, 0.6667, 0.2019], ["Ga", 0.8333, 0.1667, 0.2019], ["N", 0.1667, 0.6667, 0.2144], ["N", 0.3333, 1.0, 0.2144], ["N", 0.1667, 0.1667, 0.2144], ["N", 0.3333, 0.5, 0.2144], ["N", 0.5, 0.8333, 0.2144], ["N", 0.5, 0.3333, 0.2144], ["N", 0.6667, 0.6667, 0.2144], ["N", 0.8333, 1.0, 0.2144], ["N", 0.6667, 0.1667, 0.2144], ["N", 0.8333, 0.5, 0.2144], ["N", 0.0, 0.8333, 0.2144], ["N", 1.0, 0.3333, 0.2144], ["H", 0.3333, 1.0, 0.2342], ["H", 0.1667, 0.1667, 0.2342], ["H", 0.3333, 0.5, 0.2342], ["H", 0.5, 0.8333, 0.2342], ["H", 0.6667, 0.6667, 0.2342], ["H", 0.6667, 0.1667, 0.2342], ["H", 0.8333, 0.5, 0.2342], ["H", 0.0, 0.8333, 0.2342], ["H", 1.0, 0.3333, 0.2342], ["O", 0.1252, 0.0619, 0.8713], ["La", 0.0841, 0.4887, 0.6083], ["La", 0.5458, 0.3942, 0.8348], ["La", 0.3303, 0.6328, 0.8634], ["Ca", 0.4687, 0.0663, 0.6601], ["O", 0.481, 0.0339, 0.5814], ["O", 0.8956, 0.8835, 0.7965], ["O", 0.0043, 0.8748, 0.9253], ["La", 0.6278, 0.0473, 0.7599], ["O", 0.4946, 0.5525, 0.8546], ["O", 0.045, 0.0116, 0.5816], ["Ca", 0.1822, 0.4238, 0.6725], ["La", 0.1177, 0.0252, 0.8255], ["O", 0.4758, 0.8777, 0.8659], ["La", 0.497, 0.754, 0.7161], ["Ca", 0.6424, 0.5979, 0.8893], ["Ca", 0.3626, 0.8445, 0.6058], ["O", 0.4893, 0.1295, 0.7432], ["O", 0.5346, 0.5989, 0.6366], ["La", 0.4841, 0.4081, 0.6654], ["O", 0.1252, 0.7711, 0.7441], ["O", 0.3321, 0.1628, 0.965], ["O", 0.9539, 0.033, 0.9674], ["O", 0.5072, 0.4765, 0.9614], ["O", 0.2331, 0.9157, 0.798], ["Ca", 0.6907, 0.1001, 0.601], ["O", 0.179, 0.8143, 0.5812], ["O", 0.168, 0.8081, 0.9626], ["O", 0.0591, 0.4527, 0.8616], ["O", 0.7276, 0.2084, 0.6875], ["O", 0.9961, 0.7865, 0.84], ["La", 0.4195, 0.9654, 0.8275], ["O", 0.7894, 0.301, 0.7463], ["Ca", 0.1396, 0.0801, 0.6765], ["O", 0.7801, 0.4012, 0.8316], ["O", 0.5911, 0.303, 0.6366], ["O", 0.2531, 0.918, 0.6368], ["O", 0.2825, 0.7134, 0.825], ["La", 0.8018, 0.8381, 0.9409], ["La", 0.7791, 0.4502, 0.7808], ["Ca", 0.9682, 0.646, 0.9392], ["O", 0.2643, 0.3127, 0.9063], ["La", 0.8, 0.0705, 0.6646], ["Ca", 0.2381, 0.7261, 0.7796], ["Ca", 0.6178, 0.2898, 0.7152], ["O", 0.333, 0.6491, 0.5835], ["O", 0.806, 0.1637, 0.8641], ["O", 0.258, 0.6131, 0.6403], ["La", 0.8607, 0.2321, 0.8235], ["O", 0.7164, 0.5032, 0.6878], ["O", 0.9428, 0.4537, 0.9639], ["La", 0.3556, 0.5211, 0.9348], ["La", 0.809, 0.3885, 0.8816], ["O", 0.5151, 0.4707, 0.5828], ["O", 0.7762, 0.8225, 0.8711], ["Ca", 0.7814, 0.5006, 0.6046], ["O", 0.3837, 0.1757, 0.6874], ["O", 0.9165, 0.0961, 0.9141], ["O", 0.039, 0.1897, 0.831], ["La", 0.1529, 0.1119, 0.9353], ["Ca", 0.674, 0.7163, 0.6021], ["La", 0.347, 0.8516, 0.9346], ["Ca", 0.981, 0.8329, 0.8823], ["La", 0.3036, 0.9506, 0.7246], ["O", 0.8236, 0.674, 0.9648], ["O", 0.3736, 0.0753, 0.9164], ["O", 0.4092, 0.8397, 0.7486], ["O", 0.6903, 0.9074, 0.5811], ["O", 0.0404, 0.8297, 0.6894], ["O", 0.5844, 0.3659, 0.8799], ["La", 0.0334, 0.8316, 0.6103], ["Ca", 0.362, 0.4895, 0.6083], ["O", 0.5336, 0.0393, 0.963], ["O", 0.8171, 0.6957, 0.6302], ["O", 0.8372, 0.6903, 0.5799], ["O", 0.9623, 0.9846, 0.6463], ["O", 0.0214, 0.5023, 0.6911], ["La", 0.1573, 0.7234, 0.6664], ["Ca", 0.3537, 0.1861, 0.8815], ["O", 0.1555, 0.3327, 0.9608], ["O", 0.0048, 0.5782, 0.7905], ["O", 0.6766, 0.3064, 0.5806], ["O", 0.9019, 0.2373, 0.6257], ["Ca", 0.0388, 0.6102, 0.8332], ["O", 0.9763, 0.5753, 0.6341], ["La", 0.0564, 0.2314, 0.8764], ["O", 0.375, 0.1538, 0.8374], ["Ca", 0.9462, 0.6337, 0.7196], ["O", 0.0219, 0.2043, 0.688], ["O", 0.2539, 0.3053, 0.6407], ["O", 0.5784, 0.9681, 0.636], ["Ca", 0.8132, 0.4048, 0.6619], ["O", 0.8166, 0.6255, 0.753], ["Ca", 0.9201, 0.2566, 0.9433], ["La", 0.057, 0.1597, 0.6148], ["La", 0.8106, 0.7446, 0.6709], ["O", 0.6607, 0.5605, 0.8015], ["O", 0.5925, 0.7313, 0.9168], ["Ca", 0.0171, 0.7901, 0.779], ["O", 0.3706, 0.694, 0.9643], ["O", 0.7466, 0.2659, 0.921], ["O", 0.1599, 0.3367, 0.5825], ["O", 0.6381, 0.076, 0.804], ["Ca", 0.7802, 0.7491, 0.8302], ["Ca", 0.7208, 0.741, 0.7704], ["Ca", 0.9259, 0.3019, 0.7141], ["O", 0.8565, 0.6028, 0.8988], ["Ca", 0.4777, 0.2336, 0.599], ["O", 0.6751, 0.8458, 0.6819], ["Ca", 0.4805, 0.7438, 0.6558], ["La", 0.6873, 0.9519, 0.8868], ["O", 0.3969, 0.5449, 0.6896], ["La", 0.5459, 0.2416, 0.9394], ["O", 0.6742, 0.8719, 0.7442], ["O", 0.2788, 0.655, 0.9095], ["O", 0.9586, 0.5041, 0.5784], ["O", 0.3827, 0.8542, 0.6887]]}, "definitions": "The barrier for holes is the channel's valence edge less the insulator's, and that for electrons is the insulator's conduction edge less the channel's. By our own rule, the glass's valence edge passes over one filled level for every 20 anions, which in oxides usually puts it 0.2 to 0.7 eV under the highest, and with nitrogen can put it further. Its conduction edge passes over up to as many empty levels that are spread over fewer than ten atoms.", "run_times": ["r²SCAN and HSE06 on the channel's crystal (4 atoms): 11 s on 16 vCPUs (Intel Xeon).", "melt, quench and vibrations of the glass with PET-MAD, 6 runs (99 atoms): 1,906 to 2,664 s each on 4 vCPUs (AMD EPYC).", "r²SCAN relaxation of the glass in the DFT code, 6 runs (99 atoms): 201 to 595 s each on 16 vCPUs (AMD EPYC).", "levels of the glass in the DFT code, once with HSE06 and twice with dielectric-dependent PBE0, 6 runs (99 atoms): 333 to 953 s each on 16 vCPUs (AMD EPYC, Intel Xeon).", "melt and quench of the insulator on the channel with PET-MAD, 10 runs (285 atoms): 724 to 1,442 s each on 16 vCPUs (AMD EPYC, Intel Xeon).", "r²SCAN relaxation of the stack in the DFT code, 10 runs (375 atoms): 746 to 1,560 s each on 16 vCPUs (AMD EPYC, Intel Xeon)."]}